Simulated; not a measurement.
{"formula": "BaCd2As2", "space_group": "P-3m1", "property": "surface energy and band edges", "of": {"face": "(1 0 -1 2)", "termination": "half a plane of Ba, with Cd at 0.20 Å beneath it as cut"}, "method": {"name": "r²SCAN+rVV10 on a slab, with HSE06 for the band edges that are marked so", "program": "dft", "known_error": "In our tests on ten faces, ionisation energies were on average 0.4 eV off in HSE06 and 0.8 in r²SCAN, and up to 1.1 and 1.7 too low (MgO), and seven faces' affinities 0.3 and 0.4 eV off on average, and up to 0.9 and 1.2; the surface energy is untested."}, "notes": ["The cut leaves half of one plane on each side, and a face that ends in a whole plane can have very different values.", "The slab is bare and stoichiometric. A learned potential (PET-OMat) chose its cut and starting positions, from which r²SCAN+rVV10 relaxed it, with its middle held. A reconstruction may have been missed."], "caution": "The crystal's structure or ground state is in some doubt; see the notes after the results.", "values": {"surface_energy_J_per_m2": 0.74, "ionisation_energy_eV": 3.35, "electron_affinity_eV": 2.61, "ionisation_energy_hse06_eV": 3.44, "electron_affinity_hse06_eV": 2.46, "gap_at_face_eV": 0.74, "tensile_surface_stress_averaged_over_directions_N_per_m": 0.1, "outer_atoms_move_out_from_slab_middle_A": {"Ba": -0.09}}, "structure": {"cell": {"a": 4.521, "c": 7.688}, "sites": [["Ba", "1a", 0, 0, 0], ["Cd", "2d", "1/3", "2/3", 0.3708], ["As", "2d", "1/3", "2/3", 0.7367]], "relaxed_in": "r²SCAN+rVV10", "starting_structure": "a calculated one from the Materials Project", "slab": {"atoms": 80, "thickness_A": 21.9, "surface_cell": {"a": 9.04, "b": 10.97, "gamma": 90.0}}}, "ground_state": {"method": "r²SCAN+rVV10", "program": "dft", "energy_above_hull_meV_per_atom": 0, "magnetic_order": "none"}, "notes_on_the_results": {"notes": ["The cut breaks 10.1 Ba–As (3.30 Å) and 4.0 Cd–As (2.74 Å) bonds per nm², besides 2.0 Cd–Cd (3.28 Å) contacts, for the two new faces together.", "Another cut of this face gives 0.71 J/m².", "The remaining notes are on the crystal's structure and ground state.", "Learned potentials relaxed some other structures of this formula and put them higher, and DFT didn't calculate them, so one may still be lower.", "At its size, the gap in r²SCAN+rVV10 is typically 20 to 40% too narrow, by our tests, and can be under half the real one."]}, "run_times": {"this_property": ["The learned potential PET-OMat, first guess at the structure, which DFT may not use (5 atoms): 7 s on 4 vCPUs (AMD EPYC).", "The learned potential PET-OMat, screening and relaxations of candidate slabs, 3 runs (at most 128 atoms): from 30 s (1 face) to 2.1 min (12 faces) on 16 vCPUs (Intel Xeon), summing to 3.3 min.", "r²SCAN+rVV10 relaxation in a fixed cell, 7 runs (cell with vacuum): from 15 s (15 atoms, 25 k-points, 2 steps) to 92 s (80 atoms, 9 k-points, 5 steps) on 16 vCPUs (Intel Xeon), summing to 6.8 min.", "r²SCAN+rVV10 relaxation in a fixed cell (10 atoms, 25 k-points, cell with vacuum, 4 steps): 14 s on 4 vCPUs (Intel Xeon).", "r²SCAN+rVV10 single point, 9 runs: from 16 s (30 atoms, 8 k-points, cell with vacuum) to 3.4 min (80 atoms, 12 k-points, cell with vacuum) on 16 vCPUs (Intel Xeon), summing to 10 min.", "r²SCAN+rVV10 single point, 7 runs: from 5 s (5 atoms, 245 k-points) to 41 s (5 atoms, 273 k-points) on 4 vCPUs (Intel Xeon), summing to 2.8 min.", "r²SCAN+rVV10 single point with band energies, 4 runs (cell with vacuum): from 18 s (15 atoms, 49 k-points, bands at 12 k-points) to 6.7 min (80 atoms, 12 k-points, bands at 12 k-points) on 16 vCPUs (Intel Xeon), summing to 8.8 min.", "r²SCAN+rVV10 single point with band energies, 2 runs (5 atoms, bands at 1 k-point): 7 s (144 k-points) and 8 s (196 k-points) on 4 vCPUs (Intel Xeon).", "HSE06 single point with band energies (5 atoms, 144 k-points, bands at 2 k-points): 22 s on 16 vCPUs (AMD EPYC).", "HSE06 single point, 4 runs (cell with vacuum): from 25 s (10 atoms, 16 k-points) to 3.5 min (60 atoms, 4 k-points) on 16 vCPUs (Intel Xeon), summing to 8.5 min.", "Together these used 10 vCPU-hours.", "These runs were for 4 cuts of its faces together."]}}